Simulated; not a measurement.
{"formula": "YSc2N3", "space_group": "P-3m1", "property": "lattice thermal conductivity", "of": {"temperature_K": 600}, "method": {"name": "the phonons' Boltzmann equation with three-phonon, four-phonon and isotope scattering, and wave-like tunnelling between branches, on forces from r²SCAN", "program": "The DFT code, phono3py 4.13 and FourPhonon 1.3, with our own scripts for the force constants", "known_error": "In our test of r²SCAN near 300 K on 44 crystals that are bonded in three dimensions, it lay typically 13% above single crystals' measured values and 50% above polycrystals', and one in ten was off by a factor of 2."}, "notes": ["Y and Sc are ordered here on sites with like surroundings, over which a real sample may mix them at random. The conductivity is the ordered model's. Scattering by disorder is left out, so the disordered alloy's may be several times lower, above all where it mixes unlike masses.", "The conductivity is a mean over directions, for the perfect lattice as it is at 0 K, whether or not that survives to this temperature.", "The force constants were fitted to the forces in 124 randomly displaced supercells, with Born charges found by perturbation theory with r²SCAN.", "The strongest bonds set the cubic forces' share, which says little of a loosely held atom.", "The carriers' medians are weighted by the heat that each mode carries, and that of the free path needn't be the product of the other two. These medians follow whichever modes still carry the heat, so more scattering can raise them.", "Branches are counted from the lowest at each wavevector.", "The phonons' mesh has 2,023 wavevectors, and a listed mode's share of the heat is that of all its equivalent wavevectors together. The modes nearest Γ also stand for the longer waves that the mesh misses, so their shares, and those of the lowest frequencies, depend on the mesh.", "Tunnelling between branches is in the conductivity, and is left out of the shares of the heat and of the medians.", "The grains' walls are taken to scatter every phonon. The values by axis within one grain have the bulk crystal's tunnelling.", "Wavevectors q are in the reciprocal axes of the conventional cell."], "caution": "The crystal's structure or ground state is in some doubt; see the notes after the results.", "structure": {"cell": {"a": 3.278, "c": 8.029}, "sites": [["Y", "1a", 0, 0, 0], ["Sc", "2d", "1/3", "2/3", 0.3404], ["N", "1b", 0, 0, 0.5], ["N", "2d", "1/3", "2/3", 0.8198]], "relaxed_in": "r²SCAN", "starting_structure": "a calculated one from the Open Quantum Materials Database"}, "values": {"conductivity_W_per_m_K": 7.5, "conductivity_by_axis_W_per_m_K": {"a": 7.7, "b": 7.7, "c": 7.1}, "isotopically_pure_conductivity_W_per_m_K": 7.5, "conductivity_in_100_nm_grains_W_per_m_K": 5.8, "conductivity_by_axis_within_one_100_nm_grain_W_per_m_K": {"a": 6.2, "b": 6.2, "c": 5.1}, "frequency_below_which_heat_is_carried_in_100_nm_grains_cm-1": {"50%": 157, "90%": 395}, "percent_of_heat_by_the_lowest_three_branches_in_100_nm_grains": 54, "lattice_thermal_diffusivity_mm2_per_s": 2.4, "isochoric_heat_capacity_MJ_per_m3_K": 3.12, "heat_carriers": {"median_free_path_nm": 15, "median_speed_km_per_s": 4.4, "median_lifetime_ps": 3.7, "percent_of_heat_capacity_that_carries_half_the_heat": 1.2}, "frequency_below_which_heat_is_carried_cm-1": {"50%": 119, "90%": 372}, "percent_of_heat_by_frequency_cm-1": {"0 to 50": 13, "50 to 100": 28, "100 to 150": 18, "150 to 200": 10, "200 to 250": 8, "250 to 300": 6, "300 to 350": 3, "350 to 400": 5, "400 to 450": 3, "over 450": 5}, "percent_of_heat_by_branch": {"1": 15, "2": 26, "3": 23, "4": 5, "5": 3, "6": 4, "7 to 18": 24}, "modes_that_carry_the_most_heat": [{"branch": 3, "at": "q = (1/17, 0, 0)", "equivalent_wavevectors": 6, "frequency_cm-1": 61, "speed_km_per_s": 8.7, "lifetime_ps": 14, "percent_of_heat": 4.8}, {"branch": 3, "at": "q = (0, 0, 1/7)", "equivalent_wavevectors": 2, "frequency_cm-1": 54, "speed_km_per_s": 9.0, "lifetime_ps": 34, "percent_of_heat": 3.7}, {"branch": 1, "at": "q = (1/17, 0, 1/7)", "equivalent_wavevectors": 6, "frequency_cm-1": 49, "speed_km_per_s": 5.2, "lifetime_ps": 33, "percent_of_heat": 3.3}, {"branch": 3, "at": "q = (0, 1/17, 1/7)", "equivalent_wavevectors": 6, "frequency_cm-1": 81, "speed_km_per_s": 8.5, "lifetime_ps": 12, "percent_of_heat": 3.0}, {"branch": 2, "at": "q = (1/17, 0, 1/7)", "equivalent_wavevectors": 6, "frequency_cm-1": 50, "speed_km_per_s": 5.2, "lifetime_ps": 27, "percent_of_heat": 2.8}, {"branch": 1, "at": "q = (1/17, 0, 0)", "equivalent_wavevectors": 6, "frequency_cm-1": 36, "speed_km_per_s": 5.1, "lifetime_ps": 19, "percent_of_heat": 2.2}, {"branch": 2, "at": "q = (0, 1/17, 1/7)", "equivalent_wavevectors": 6, "frequency_cm-1": 49, "speed_km_per_s": 5.3, "lifetime_ps": 19, "percent_of_heat": 2.0}, {"branch": 3, "at": "q = (1/17, 1/17, 1/7)", "equivalent_wavevectors": 12, "frequency_cm-1": 114, "speed_km_per_s": 7.7, "lifetime_ps": 4.5, "percent_of_heat": 1.6}], "heat_capacity_weighted_anharmonic_linewidth_percent_of_frequency": 3.9, "cubic_forces_at_classical_thermal_displacements_percent_of_harmonic": 15, "four_phonon_percent_of_heat_carrying_phonons_scattering": 11, "tunnelling_percent_of_conductivity": 8}, "ground_state": {"method": "r²SCAN", "program": "dft", "energy_above_hull_meV_per_atom": 54, "magnetic_order": "none"}, "notes_on_the_results": {"notes": ["The conductivity would be 12% higher without four-phonon scattering, and unchanged in the relaxation-time approximation.", "Our own correction for the longest sound waves, which phono3py's mesh samples poorly, gives 10% of the conductivity.", "Tunnelling isn't calculated again for the mean values without four-phonon scattering, with one isotope of each element and in grains, but is held at 0.62 W/(m K).", "By the fitted force constants, the lowest optical mode at Γ is 149 cm⁻¹, moving the atoms mostly perpendicular to c, with 53% of its kinetic energy on Y and 44% on Sc; and the lowest mode of the waves that double the cell, at A, is 91 cm⁻¹, moving the atoms mostly perpendicular to c, with 77% of its kinetic energy on Y and 15% on Sc.", "A separate calculation of its harmonic spectrum, by frozen waves, found no imaginary mode at its own wavevectors.", "The remaining notes are on the crystal's structure and ground state.", "In r²SCAN, a gap as narrow as this crystal's is often half the real one, or less."]}, "run_times": {"this_property": ["Drawing of randomly displaced supercells: 1 s on 4 vCPUs (AMD EPYC).", "r²SCAN single point, 98 runs: from 9 s (24 atoms, 60 k-points) to 29 s (30 atoms, 96 k-points) on 16 vCPUs (AMD EPYC), summing to 25 min.", "r²SCAN single point, 30 runs (18 atoms): from 21 s (75 k-points) to 34 s (72 k-points) on 4 vCPUs (AMD EPYC), summing to 14 min.", "r²SCAN DFPT permittivity and Born charges with their ground state (6 atoms, 400 k-points, 1,176-point k-mesh for the density and further k-points of its own for the field's response): 17 s on 16 vCPUs (AMD EPYC).", "phono3py and FourPhonon, phonon Boltzmann transport with three-phonon scattering and randomly sampled four-phonon processes, after a fit of force constants to given forces (6 atoms, 2,023 three-phonon q-points): 3.4 min on 16 vCPUs (AMD EPYC).", "Together these used 8.6 vCPU-hours."]}}